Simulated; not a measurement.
{"formula": "RbErGeBr6", "space_group": "P312", "property": "effective masses", "method": {"name": "r²SCAN+rVV10 without spin–orbit coupling or phonons, as the bare bands' conductivity masses, averaged over each edge's carriers at 300 K", "program": "Our DFT code and BoltzTraP2 26.3.1"}, "notes": ["A carrier's mass is the harmonic mean over directions.", "The distance to the next band is the least at one k-point, among the states within 0.1 eV of the edge.", "Real 4f levels, which are left out, can lie within the gap, and then take the place of a band edge.", "Coordinates of k are in the reciprocal axes of the conventional cell.", "The remaining notes are on the crystal's structure and ground state.", "Er is calculated as trivalent, with its 4f electrons held in the core, so their moment and levels are left out. Its PAW file is pslibrary's, regenerated with an added f projector that was set by agreement with VASP.", "The gap in r²SCAN+rVV10 is usually too narrow, but the 4f levels that are left out, above all Pr's and Tb's, can really lie inside a wide gap, and make the real one narrower still."], "caution": "Some of these results are doubtful; see the notes after them.", "values": {"electron_mass_mₑ": 1.3, "electron_masses_by_direction_mₑ": {"in the ab plane": 1.3, "along c": 1.4}, "electron_density_of_states_mass_mₑ": 1.9, "effective_density_of_conduction_states_at_300_K_per_cm3": 6.6e+19, "conduction_bottom_at": "near k = (0.67, −0.33, 0.25)", "distance_to_the_next_conduction_band_eV": 0.31, "hole_mass_mₑ": 8.8, "hole_masses_by_direction_mₑ": {"in the ab plane": 8.1, "along c": 10}, "hole_density_of_states_mass_mₑ": 8.6, "effective_density_of_valence_states_at_300_K_per_cm3": 6.3e+20, "valence_top_at": "near k = (0.67, −0.33, 0.25)", "distance_to_the_next_valence_band_eV": 0.91}, "structure": {"cell": {"a": 7.218, "c": 7.196}, "sites": [["Rb", "1a", 0, 0, 0], ["Er", "1d", "1/3", "2/3", 0.5], ["Ge", "1f", "2/3", "1/3", 0.5], ["Br", "6l", 0.0035, 0.3768, 0.2767]], "relaxed_in": "r²SCAN+rVV10", "starting_structure": "a calculated one from the Alexandria database"}, "ground_state": {"method": "r²SCAN+rVV10", "program": "our DFT code", "energy_above_hull_meV_per_atom": 27, "magnetic_order_without_4f_moments": "none"}, "notes_on_the_results": {"on_the_method": {"known_error": "We have no test on bands as narrow as its holes', whose masses depend strongly on the functional, and whose real carriers often hop as small polarons."}}, "run_times": {"this_property": ["Our DFT code, r²SCAN+rVV10 single point with band energies, 2 runs (9 atoms, 4×4×4 k-mesh): 20 s (bands at 2 k-points) and 22 s (bands at 33 k-points) on 4 vCPUs (Intel Xeon).", "Our DFT code, r²SCAN+rVV10 single point with band energies, 4 runs (9 atoms, 4×4×4 k-mesh): from 9 s (bands at 73 k-points) to 35 s (bands at 320 k-points) on 16 vCPUs (Intel Xeon), summing to 87 s.", "BoltzTraP2, band interpolation and Boltzmann transport (9 atoms, 4 bands, 257 irreducible k-points): 3 s on 4 vCPUs (AMD EPYC).", "Together these used 26 vCPU-minutes."]}}